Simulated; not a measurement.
{"material": "amorphous Ti₀.₆Al₀.₄O₁.₈ on SiGe", "family": "amorphous insulators on silicon, germanium and other cubic channels", "design": {"channel": "SiGe", "host": "Ti", "guest": "Al", "share": 0.4, "nitrogen": 0}, "what": "one cell of amorphous Ti₀.₆Al₀.₄O₁.₈", "formula": "Al16Ti24O72", "method": "Quenched from the melt with the learned potential PET-MAD, which also gave the vibrations, and relaxed with its cell in r²SCAN (our DFT code). The gap with vibrations is from one snapshot, so its difference from the gap at rest is noisy. A gap is at Γ. It passes over one filled level for every 20 anions, and up to as many empty ones that are spread over fewer than ten atoms. The optical permittivity is from r²SCAN in VASP.", "check_against_measurements": {"summary": "This method failed its check, against internal photoemission from one group on 12 channels and photoemission from seven groups on silicon. Between channels, a change in the insulator's conduction edge over the channel's valence edge was 0.68 eV off (root mean square), where 0.5 was allowed and predicting no change gives 0.70. A change of insulator was 0.69 eV off for electrons, against 0.64, and 0.87 for holes, against 0.92. Without silica, both were about twice as far off as predicting no change. Against internal photoemission, the conduction edges of insulators other than silica lay 0.5 eV too low on silicon, on average, and 0.5 eV too high on germanium. Barriers for holes were 0.7 eV too high on average, and Al₂O₃'s and HfO₂'s on silicon 0.9 to 2.3 eV too high. Nine of the alloy channels weren't compared, SiGe among them. The channel's gap, which the barrier for electrons subtracts, is unchecked, as are the density, the permittivity and the bonds.", "properties": {}}, "caveats": ["By our own rule, a cell is partly crystallised if its cations' strongest Bragg peak is over half a perfect crystal's. Glassy ones have 0.15 to 0.4 of it, and some lie between.", "The hybrid's gaps of these glasses can miss those of real films by about 2 eV either way. Silica's is 9.9 eV against a measured 8.9 (Afanas'ev and Stesmans, 2000)."], "quench_ps": 14.4, "partly_crystallised": false, "density_g_cm3": 3.029, "optical_permittivity_zz": 3.751, "gap_ev": {"r2scan": 3.163, "hse06": 4.436, "dielectric_dependent_pbe0": 5.38, "dielectric_dependent_pbe0_with_vibrations": 5.382}, "cations": {"Al": {"anions_around": 4.188, "median_bond_angstrom": 1.773}, "Ti": {"anions_around": 5.333, "median_bond_angstrom": 1.912}}, "largest_force_left_ev_angstrom": 0.021, "structure_from_learned_potential": {"lattice_angstrom": [[11.453, 0.0, 0.0], [0.0, 11.453, 0.0], [0.0, 0.0, 11.453]], "sites_fractional": [["O", 0.0539, 0.9228, 0.5774], ["O", 0.5694, 0.0611, 0.3786], ["O", 0.2924, 0.9816, 0.9947], ["Ti", 0.2374, 0.4944, 0.4111], ["O", 0.9698, 0.4614, 0.1754], ["Ti", 0.3797, 0.4198, 0.6828], ["Ti", 0.2979, 0.4186, 0.1716], ["O", 0.9275, 0.2608, 0.0459], ["Ti", 0.2269, 0.2149, 0.517], ["O", 0.3209, 0.2973, 0.6201], ["O", 0.8683, 0.2808, 0.811], ["O", 0.0145, 0.6515, 0.1037], ["O", 0.7295, 0.0568, 0.2362], ["O", 0.0766, 0.0561, 0.8476], ["O", 0.0375, 0.7199, 0.3225], ["Ti", 0.4086, 0.7952, 0.4734], ["Al", 0.5887, 0.2937, 0.6018], ["Ti", 0.8111, 0.1868, 0.9363], ["O", 0.4421, 0.5752, 0.7874], ["Ti", 0.2077, 0.6545, 0.6131], ["O", 0.8329, 0.631, 0.2954], ["Al", 0.9505, 0.8119, 0.6227], ["Al", 0.4623, 0.0849, 0.49], ["Ti", 0.1936, 0.7653, 0.309], ["O", 0.1731, 0.5883, 0.9604], ["O", 0.5175, 0.4328, 0.5502], ["O", 0.8668, 0.1679, 0.4274], ["O", 0.8962, 0.8588, 0.2002], ["Al", 0.9594, 0.0527, 0.5028], ["O", 0.6284, 0.6581, 0.1492], ["O", 0.3334, 0.152, 0.4309], ["O", 0.6066, 0.2856, 0.4042], ["Al", 0.0804, 0.1327, 0.7217], ["O", 0.5066, 0.7078, 0.5499], ["O", 0.1885, 0.5283, 0.2647], ["O", 0.7073, 0.8076, 0.3422], ["Ti", 0.9596, 0.5565, 0.5468], ["O", 0.7833, 0.2913, 0.2532], ["Al", 0.9886, 0.3729, 0.7872], ["O", 0.9351, 0.4318, 0.4531], ["O", 0.6359, 0.8725, 0.8695], ["Al", 0.8569, 0.3642, 0.1421], ["O", 0.8892, 0.7075, 0.5174], ["O", 0.6382, 0.6267, 0.9314], ["O", 0.5352, 0.3489, 0.7524], ["Ti", 0.5593, 0.9515, 0.2641], ["Ti", 0.8662, 0.8007, 0.3621], ["Al", 0.5359, 0.2846, 0.8998], ["Al", 0.6832, 0.6627, 0.2921], ["O", 0.8856, 0.9316, 0.4435], ["O", 0.6373, 0.8912, 0.1245], ["O", 0.4289, 0.1914, 0.9567], ["Ti", 0.2132, 0.9422, 0.5487], ["O", 0.1593, 0.3509, 0.4381], ["Ti", 0.537, 0.419, 0.3574], ["Ti", 0.3177, 0.539, 0.9042], ["O", 0.3959, 0.9496, 0.5273], ["O", 0.7365, 0.2754, 0.6095], ["O", 0.7612, 0.4523, 0.0645], ["O", 0.078, 0.1475, 0.4589], ["O", 0.3058, 0.4046, 0.8323], ["O", 0.2689, 0.8013, 0.6071], ["O", 0.3422, 0.2644, 0.1654], ["O", 0.3079, 0.525, 0.575], ["Ti", 0.9665, 0.789, 0.0355], ["Al", 0.8179, 0.1873, 0.6943], ["O", 0.9911, 0.7251, 0.8876], ["O", 0.2055, 0.9, 0.3942], ["O", 0.8305, 0.0379, 0.0012], ["O", 0.4781, 0.8358, 0.3319], ["O", 0.1586, 0.3832, 0.0839], ["Ti", 0.0617, 0.6089, 0.8207], ["O", 0.0905, 0.2837, 0.723], ["Al", 0.1437, 0.0165, 0.9729], ["O", 0.8104, 0.8253, 0.9941], ["Ti", 0.7877, 0.9517, 0.1302], ["O", 0.9708, 0.5005, 0.6985], ["O", 0.8528, 0.8622, 0.7293], ["Ti", 0.3479, 0.1326, 0.0734], ["O", 0.3632, 0.5073, 0.0623], ["O", 0.261, 0.7992, 0.175], ["O", 0.9418, 0.1129, 0.6438], ["O", 0.4325, 0.0042, 0.164], ["Ti", 0.9988, 0.282, 0.3974], ["O", 0.1103, 0.575, 0.4974], ["O", 0.005, 0.4693, 0.9085], ["Al", 0.0668, 0.5085, 0.0486], ["O", 0.3727, 0.4307, 0.3389], ["Ti", 0.6094, 0.7777, 0.9998], ["O", 0.6688, 0.2315, 0.9588], ["O", 0.4569, 0.7876, 0.0159], ["O", 0.7665, 0.0858, 0.8006], ["O", 0.1693, 0.1432, 0.0621], ["O", 0.5481, 0.4298, 0.9501], ["Ti", 0.7819, 0.9269, 0.8519], ["Al", 0.3578, 0.8797, 0.088], ["Ti", 0.5889, 0.5292, 0.8127], ["Al", 0.0749, 0.2536, 0.1058], ["O", 0.294, 0.6824, 0.4118], ["Al", 0.5847, 0.5764, 0.5511], ["O", 0.204, 0.0879, 0.6291], ["O", 0.0634, 0.905, 0.0375], ["O", 0.0525, 0.7008, 0.6685], ["O", 0.6184, 0.5646, 0.3971], ["O", 0.5214, 0.1608, 0.6008], ["Ti", 0.7272, 0.1833, 0.3454], ["Al", 0.971, 0.6006, 0.2432], ["O", 0.0301, 0.2538, 0.2528], ["O", 0.2218, 0.6129, 0.7647], ["Ti", 0.6221, 0.5105, 0.0737], ["O", 0.6662, 0.5627, 0.6795], ["O", 0.5661, 0.4312, 0.2058]]}, "structure_after_r2scan": {"lattice_angstrom": [[11.505, -0.044, 0.043], [-0.044, 11.352, 0.005], [0.043, 0.005, 11.468]], "sites_fractional": [["O", 0.0542, 0.9232, 0.577], ["O", 0.5673, 0.0675, 0.376], ["O", 0.2908, 0.9775, 0.9908], ["Ti", 0.2389, 0.4975, 0.409], ["O", 0.9703, 0.4592, 0.1775], ["Ti", 0.3798, 0.4222, 0.6813], ["Ti", 0.2961, 0.4178, 0.1711], ["O", 0.927, 0.2596, 0.045], ["Ti", 0.2266, 0.2172, 0.515], ["O", 0.316, 0.2997, 0.6211], ["O", 0.8643, 0.283, 0.8128], ["O", 0.0178, 0.6517, 0.1082], ["O", 0.7293, 0.0573, 0.2374], ["O", 0.077, 0.0411, 0.8421], ["O", 0.0374, 0.7196, 0.326], ["Ti", 0.4073, 0.797, 0.4691], ["Al", 0.5894, 0.2955, 0.5999], ["Ti", 0.8071, 0.1862, 0.9373], ["O", 0.4435, 0.578, 0.7866], ["Ti", 0.2074, 0.6542, 0.616], ["O", 0.8343, 0.6273, 0.2967], ["Al", 0.9527, 0.811, 0.6253], ["Al", 0.4612, 0.0883, 0.4887], ["Ti", 0.1925, 0.7677, 0.3074], ["O", 0.1738, 0.5892, 0.9613], ["O", 0.515, 0.4345, 0.5511], ["O", 0.8673, 0.1679, 0.4264], ["O", 0.8936, 0.8565, 0.2022], ["Al", 0.9592, 0.0531, 0.5043], ["O", 0.6323, 0.6565, 0.149], ["O", 0.3333, 0.1547, 0.4289], ["O", 0.6098, 0.2899, 0.4085], ["Al", 0.0806, 0.1302, 0.7238], ["O", 0.5045, 0.7103, 0.5465], ["O", 0.1866, 0.5276, 0.264], ["O", 0.7105, 0.8029, 0.3482], ["Ti", 0.9613, 0.5536, 0.5498], ["O", 0.7834, 0.2914, 0.2525], ["Al", 0.9879, 0.3725, 0.7942], ["O", 0.9379, 0.4307, 0.453], ["O", 0.6375, 0.8719, 0.8715], ["Al", 0.8572, 0.364, 0.1407], ["O", 0.8923, 0.7051, 0.5213], ["O", 0.6395, 0.6265, 0.9305], ["O", 0.5357, 0.351, 0.7514], ["Ti", 0.5538, 0.9591, 0.2589], ["Ti", 0.8674, 0.798, 0.3658], ["Al", 0.5347, 0.2849, 0.8973], ["Al", 0.6862, 0.6603, 0.2916], ["O", 0.8858, 0.9313, 0.4459], ["O", 0.6354, 0.891, 0.127], ["O", 0.4253, 0.1918, 0.9513], ["Ti", 0.213, 0.9449, 0.546], ["O", 0.16, 0.3519, 0.4356], ["Ti", 0.537, 0.4193, 0.3552], ["Ti", 0.3195, 0.5408, 0.9054], ["O", 0.3949, 0.9517, 0.5245], ["O", 0.7359, 0.2745, 0.6109], ["O", 0.7641, 0.4514, 0.0611], ["O", 0.0775, 0.1481, 0.4581], ["O", 0.3092, 0.4056, 0.8342], ["O", 0.2672, 0.8021, 0.6018], ["O", 0.3393, 0.2624, 0.1639], ["O", 0.3093, 0.5279, 0.5739], ["Ti", 0.9657, 0.7883, 0.0392], ["Al", 0.8182, 0.1883, 0.6955], ["O", 0.9926, 0.7273, 0.8912], ["O", 0.2059, 0.9034, 0.3912], ["O", 0.8294, 0.0366, 0.0022], ["O", 0.4773, 0.84, 0.3277], ["O", 0.158, 0.3829, 0.0837], ["Ti", 0.0638, 0.6102, 0.8243], ["O", 0.0909, 0.2809, 0.7384], ["Al", 0.1432, 0.0119, 0.9697], ["O", 0.809, 0.8224, 0.9973], ["Ti", 0.7866, 0.9493, 0.133], ["O", 0.9746, 0.4988, 0.7018], ["O", 0.8548, 0.8606, 0.7319], ["Ti", 0.344, 0.1332, 0.0675], ["O", 0.3626, 0.5086, 0.0637], ["O", 0.2618, 0.7994, 0.1735], ["O", 0.9427, 0.1155, 0.6446], ["O", 0.43, 0.0066, 0.1584], ["Ti", 0.0003, 0.2806, 0.3932], ["O", 0.1121, 0.5745, 0.5006], ["O", 0.0034, 0.4714, 0.9131], ["Al", 0.068, 0.5091, 0.0512], ["O", 0.3726, 0.4319, 0.3363], ["Ti", 0.6108, 0.7758, 0.0011], ["O", 0.6645, 0.2295, 0.9591], ["O", 0.4578, 0.7845, 0.0155], ["O", 0.7677, 0.0849, 0.802], ["O", 0.1682, 0.1435, 0.0525], ["O", 0.5471, 0.4301, 0.95], ["Ti", 0.7834, 0.9249, 0.8543], ["Al", 0.3585, 0.8782, 0.0844], ["Ti", 0.5887, 0.5301, 0.8103], ["Al", 0.0741, 0.2514, 0.1025], ["O", 0.2945, 0.6832, 0.4053], ["Al", 0.5826, 0.579, 0.5496], ["O", 0.2029, 0.0901, 0.6283], ["O", 0.0614, 0.9067, 0.0445], ["O", 0.0549, 0.7023, 0.6728], ["O", 0.6169, 0.5644, 0.396], ["O", 0.5177, 0.1637, 0.6005], ["Ti", 0.7272, 0.1836, 0.3472], ["Al", 0.973, 0.5986, 0.2469], ["O", 0.0336, 0.2459, 0.2498], ["O", 0.2236, 0.6128, 0.7667], ["Ti", 0.6254, 0.5088, 0.0718], ["O", 0.6646, 0.5653, 0.6764], ["O", 0.5681, 0.428, 0.2043]]}, "run_times": ["r²SCAN and HSE06 on the channel's crystal in our DFT code (8 atoms): 40 s on 16 vCPUs (AMD EPYC).", "melt, quench and vibrations of the glass with PET-MAD, 6 runs (112 atoms): 2,667 to 2,996 s each on 4 vCPUs (AMD EPYC).", "r²SCAN relaxation of the glass in our DFT code, 6 runs (112 atoms): 187 to 575 s each on 16 vCPUs (AMD EPYC, Intel Xeon).", "levels of the glass in our DFT code, once with HSE06 and twice with dielectric-dependent PBE0, 6 runs (112 atoms): 313 to 1,207 s each on 16 vCPUs (AMD EPYC, Intel Xeon).", "melt and quench of the insulator on the channel with PET-MAD, 10 runs (230 atoms): 1,176 to 1,997 s each on 16 vCPUs (AMD EPYC).", "r²SCAN relaxation of the stack in our DFT code, 10 runs (230 atoms): 217 to 369 s each on 16 vCPUs (AMD EPYC, Intel Xeon)."]}